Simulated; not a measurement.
{"formula": "Mg2Sc3TiS8", "space_group": "R-3m", "property": "orbital make-up of the electronic states", "method": {"name": "r²SCAN, with Löwdin's projections of the states", "program": "our DFT code", "known_error": "In our tests on 61 crystals, our DFT code and VASP agreed within 0.05 eV on a centre and 1 point on a share nine times in ten, but another choice of orbitals often changes a share by 10 to 60% of itself, and typically moves a centre by 0.1 eV, or by 0.3 for an early metal's d and 0.7 for a metal's p."}, "notes": ["Our DFT code projects the states on free atoms' orbitals, made orthogonal by Löwdin's method, and our own script averages over energy, so counts and shares are approximate.", "A shell's centre is the mean energy of the middle 80% of its filled states, over all its element's atoms, and its marks are the means around their 10% and 90% points. Its count includes its share of the bonds, so a formally empty shell has one too.", "Energies are from the valence-band top, and states are counted down to −17 eV. A shell may have gaps between its marks, so its centre is a mean and needn't be a level. Weight in a distant band can pull a mark far out, and the centre too.", "The shares of the highest filled and the lowest empty state are means over any states that are degenerate with them. Those within 0.3 eV can differ, since a flatter band nearby can outweigh that state.", "The rest of the states lies in shells that aren't named, such as most elements' outer s, or in no orbital, as between the atoms. Most metals' empty p shells aren't projected on, so their neighbours' counts and shares take in part of that weight.", "The d shell of Sc is wide enough to take in part of the neighbours' states, so its weight in the filled states can be too high.", "The remaining notes are on the crystal's structure and ground state.", "r²SCAN can choose the wrong magnetic order, or give one to a crystal that really has none."], "caution": "The crystal's structure or ground state is in some doubt; see the notes after the results.", "structure": {"cell": {"a": 7.519, "c": 18.199}, "sites": [["Mg", "6c", 0, 0, 0.3752], ["Sc", "9d", 0.5, 0, 0.5], ["Ti", "3a", 0, 0, 0], ["S", "6c", 0, 0, 0.242], ["S", "18h", 0.1547, 0.8453, 0.0833]], "relaxed_in": "r²SCAN", "starting_structure": "a calculated one from the Materials Project"}, "values": {"filled_shells": {"Sc 3d": {"electrons_per_atom": 1.6, "centre_eV": null, "lower_mark_eV": null, "upper_mark_eV": -2.6}, "Ti 3d": {"electrons_per_atom": 2.6, "centre_eV": -2.62, "lower_mark_eV": null, "upper_mark_eV": -0.1}, "S 3p": {"electrons_per_atom": 5.0, "centre_eV": -3.47, "lower_mark_eV": -5.0, "upper_mark_eV": -2.1}}, "shares_within_0.3_eV_of_the_valence_band_top_percent": {"Ti 3d": 79, "S 3p": 12, "Sc 3d": 4, "the rest": 5}, "shares_within_0.3_eV_of_the_conduction_band_bottom_percent": {"Ti 3d": 59, "Sc 3d": 29, "S 3p": 7, "the rest": 4}, "shares_of_the_highest_filled_state_percent": {"Ti 3d": 80, "S 3p": 14, "Sc 3d": 2, "the rest": 3}, "shares_of_the_lowest_empty_state_percent": {"Ti 3d": 54, "Sc 3d": 39, "S 3p": 3, "the rest": 4}, "other_spins_edge_below_the_valence_band_top_eV": 1.39, "other_spins_edge_above_the_conduction_band_bottom_eV": 0.31, "top_and_bottom_have_opposite_spins": false}, "ground_state": {"method": "r²SCAN", "program": "our DFT code", "energy_above_hull_meV_per_atom": 23, "magnetic_order": "ferromagnetic", "kind_of_order_is_decided_in_this_method": false}, "notes_on_the_results": {"notes": ["Part of Sc 3d lies far down, among the s bands, which pull its lower mark down to −10.6 eV, and can pull its centre too, which comes out at −4.01 eV, so neither is given as a value.", "Part of Ti 3d lies far down, among the s bands, which pull its lower mark down to −7.0 eV, so that isn't given as a value.", "The remaining notes are on the crystal's structure and ground state.", "The magnetic order is undecided, since the lowest states are too close to rank with confidence.", "The gap depends on the order: in r²SCAN and on the same k-points, another state, with opposed spins and no net moment, has a gap that is 0.11 eV wider.", "Calculated moments can open a gap as narrow as this crystal's in one that is really a metal, as r²SCAN's do in TaSe₂, though a real gap may also be wider."]}, "run_times": {"this_property": ["Our DFT code, r²SCAN single point with density of states (14 atoms, 5×5×5 k-mesh, 9×9×9 k-mesh for the density of states, spin-polarised): 37 s on 16 vCPUs (AMD EPYC)."]}}